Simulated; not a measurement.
{"material": "amorphous As₂₁Se₆₇S₁₂", "family": "infrared chalcogenide glasses", "design": {"base": "Se", "second": "As", "second_percent": 21, "third": "S", "third_percent": 12, "fourth": null, "fourth_percent": 0}, "nominal_atomic_percent": {"As": 21.0, "S": 12.0, "Se": 67.0}, "method": "One cell of this glass, which learned potentials quenched from the melt and DFT then relaxed. One cell's values scatter about the glass's. The melts were cooled under a load, which was chosen to bring six trial glasses near their measured densities. So fast a quench leaves more disorder than a real glass has, and the composition may really crystallise or unmix. VASP then calculated the cells in r²SCAN+rVV10 at one k-point, without spin. A cell counts as relaxed if no force is over 0.15 eV/Å. A learned potential proposes how the ions follow a strain or a field, and directions in which it slides are pinned. That can leave one cell's modulus a fifth too high. The moduli are Voigt's averages, an upper bound. Neighbours are counted within 0.4 Å of the sum of their covalent radii but not across four-membered rings, and their means are over the atoms. The mean bond length averages each kind of bond's median. The formation energy is from the elements' crystals and molecules, whose runs had their own cutoff and k-meshes, with no correction. The electrons' responses are plain r²SCAN's. The spectrum is of independent electrons on a finer mesh, with the empty bands raised by HSE06's shift. Tauc's line is fitted where α is 100,000 to 400,000 per cm. The index is at 1550 nm, from that spectrum alone. The index leaves out the defects' absorption, below the Tauc gap or under 0.25 eV in r²SCAN. A nearly gapless cell's index can be a fifth from the others'.", "check_against_measurements": {"summary": "Against measurements on chalcogenide films and glasses, this method's mean error, and its root-mean-square error in a change, were: density 3% low and 4% (32 cases, and 1 with no value); Young's modulus 14% low and 20% (32 cases); index 7% high and 11% (18 cases); dielectric constant κ 4% high and 24% (8 cases, and 2 with no value); Tauc gap 22% low and 29% (27 cases). Over amorphous materials of all sorts, they were 1% high and 2% for 50 bond lengths, and 1% high and 13% for 53 coordination numbers. Between like materials the Tauc gap did no better than predicting no change. There were too few cases to judge dielectric constant κ. No formation energy or thermal conductivity was compared.", "properties": {"density": {"bar": "met", "least_change_taken_as_resolved": "10%"}, "Young's modulus": {"bar": "missed, with an error in a change of 20%, against a bar of 13% and 44% for predicting no change", "least_change_taken_as_resolved": "22%"}, "refractive index": {"bar": "missed, with an error in a change of 11%, against a bar of 3.5% and 22% for predicting no change", "least_change_taken_as_resolved": "13%"}, "mean bond length": {"bar": "missed, with an error in a change of 2.7% among films, against a bar of 2% and 22% for predicting no change", "least_change_taken_as_resolved": "4%"}, "mean coordination number": {"bar": "missed, with an error in a change of 13% (15% among films), against a bar of 10% and 69% for predicting no change", "least_change_taken_as_resolved": "17%"}}, "failed": {"Tauc gap, between like materials": "an error in a change of 29%, against a bar of 9% and 24% for predicting no change"}}, "atoms_in_the_cell": {"As": 22, "S": 12, "Se": 69}, "density_g_per_cm3": 4.095, "youngs_modulus_gpa": 13.143, "mean_coordination": 2.233, "mean_bond_length_angstrom": 2.373, "formation_energy_ev_per_atom": 0.026, "static_dielectric_constant": 9.511, "refractive_index": 2.719, "tauc_gap_ev": 1.57, "bulk_modulus_gpa": 12.467, "shear_modulus_gpa": 4.962, "electronic_dielectric_constant": 7.243, "hse06_gap_between_levels_at_gamma_ev": 1.163, "failures": [], "structure_from_the_learned_potential": {"cubic_cell_side_angstrom": 14.369, "positions_angstrom": {"As": [[9.265, 7.055, 1.903], [0.057, 9.427, 9.29], [11.018, 8.375, 7.012], [2.344, 7.282, 2.215], [12.615, 11.606, 7.027], [10.601, 5.724, 4.644], [12.761, 5.74, 8.147], [2.965, 4.043, 7.57], [7.215, 13.32, 7.149], [4.329, 8.237, 6.235], [2.596, 11.556, 9.837], [9.131, 10.711, 1.536], [8.298, 12.371, 4.043], [7.44, 7.5, 11.465], [9.204, 12.499, 11.051], [11.897, 11.489, 12.788], [13.187, 1.803, 8.714], [10.359, 14.079, 8.211], [12.29, 10.287, 1.734], [4.35, 5.64, 13.835], [6.563, 9.997, 8.798], [1.998, 12.495, 13.228]], "S": [[3.127, 3.738, 13.244], [12.263, 14.225, 9.413], [1.741, 1.566, 3.331], [10.967, 12.072, 1.987], [14.087, 13.692, 1.576], [8.165, 9.245, 12.848], [11.65, 9.598, 14.039], [13.515, 1.083, 5.504], [10.313, 2.212, 5.455], [9.276, 5.069, 8.91], [9.444, 7.054, 6.117], [13.436, 0.3, 14.267]], "Se": [[5.611, 2.994, 2.626], [0.551, 6.06, 3.294], [9.773, 5.828, 14.229], [11.849, 3.106, 1.522], [0.459, 12.556, 6.722], [4.217, 5.665, 8.927], [2.498, 9.309, 8.972], [5.179, 7.897, 11.102], [6.459, 3.163, 4.786], [5.022, 7.568, 4.031], [0.332, 12.016, 4.366], [6.797, 6.912, 0.751], [11.409, 1.125, 0.304], [7.398, 1.509, 12.512], [2.924, 0.091, 12.175], [5.174, 1.427, 5.835], [8.713, 9.987, 3.836], [10.743, 10.638, 10.835], [13.032, 7.219, 6.255], [14.066, 9.047, 11.632], [7.012, 1.264, 1.788], [4.002, 14.081, 1.798], [1.538, 6.232, 5.389], [1.074, 1.104, 9.253], [10.456, 2.383, 11.069], [7.484, 12.472, 1.785], [6.351, 3.386, 11.518], [6.17, 12.551, 5.121], [11.108, 13.231, 6.081], [4.675, 2.383, 7.886], [4.069, 3.023, 11.367], [1.198, 7.852, 0.218], [0.651, 6.31, 8.83], [7.515, 4.067, 7.995], [5.184, 12.982, 8.385], [0.178, 11.78, 10.001], [6.026, 13.6, 10.49], [9.417, 4.496, 11.018], [12.69, 3.129, 10.728], [6.471, 9.247, 6.5], [0.58, 5.502, 12.452], [3.152, 10.762, 12.031], [11.571, 7.152, 3.041], [6.13, 5.943, 7.651], [3.259, 5.142, 1.523], [13.16, 6.867, 11.889], [2.853, 10.103, 5.801], [5.258, 9.722, 3.113], [8.315, 2.295, 0.175], [8.625, 5.243, 3.355], [6.953, 11.676, 11.577], [11.918, 4.908, 0.007], [2.666, 13.921, 3.757], [3.055, 10.473, 3.449], [1.102, 4.555, 10.296], [12.31, 3.006, 5.147], [9.904, 12.768, 13.364], [8.317, 8.482, 9.444], [12.929, 10.441, 4.943], [8.412, 11.375, 8.015], [10.057, 2.079, 7.665], [14.352, 11.509, 1.225], [0.934, 1.176, 11.636], [3.438, 4.774, 5.319], [3.261, 7.722, 13.226], [6.672, 9.127, 0.109], [3.825, 12.206, 0.446], [11.488, 7.468, 9.232], [1.106, 2.082, 5.344]]}}, "structure_relaxed_by_dft": {"cubic_cell_side_angstrom": 14.477, "positions_angstrom": {"As": [[9.515, 6.852, 1.703], [0.135, 9.49, 9.45], [11.042, 8.593, 7.033], [1.603, 6.959, 2.767], [12.502, 11.479, 7.467], [11.175, 6.086, 4.593], [13.125, 6.095, 7.893], [3.115, 3.574, 7.443], [7.403, 13.211, 7.659], [4.038, 8.242, 6.279], [2.436, 11.945, 9.984], [9.541, 10.737, 2.046], [8.641, 12.783, 4.372], [7.061, 7.345, 11.978], [9.029, 12.161, 11.318], [11.844, 11.249, 12.888], [13.264, 1.403, 8.879], [10.212, 14.292, 9.017], [12.85, 10.327, 1.612], [4.047, 6.539, 14.271], [6.26, 9.872, 9.043], [2.544, 13.497, 13.37]], "S": [[3.779, 4.346, 13.503], [12.176, 14.371, 10.164], [1.759, 1.352, 3.349], [11.427, 12.071, 2.025], [14.365, 13.706, 1.299], [8.07, 9.014, 13.26], [11.795, 9.432, 14.288], [13.17, 0.618, 4.74], [10.18, 1.953, 5.836], [9.46, 5.152, 8.524], [9.659, 7.155, 5.903], [13.861, 0.35, 14.141]], "Se": [[6.194, 3.457, 1.924], [0.001, 5.301, 3.517], [10.318, 5.808, 14.132], [11.64, 2.665, 1.341], [0.209, 12.429, 7.125], [4.466, 5.327, 8.465], [2.581, 9.624, 9.326], [4.745, 7.799, 12.084], [6.886, 3.687, 4.126], [4.898, 7.61, 4.121], [14.435, 12.214, 4.694], [6.197, 6.93, 0.998], [11.72, 0.894, 14.263], [7.526, 1.913, 11.941], [3.483, 0.802, 11.979], [4.993, 2.241, 4.653], [9.117, 10.395, 4.43], [10.598, 10.333, 11.022], [13.22, 7.899, 6.204], [14.157, 9.073, 11.77], [7.252, 1.443, 1.194], [4.518, 14.225, 2.106], [0.969, 5.579, 5.641], [1.064, 0.779, 9.494], [10.769, 2.831, 11.136], [7.919, 12.55, 2.068], [6.849, 4.125, 11.498], [6.487, 12.904, 5.458], [10.876, 13.225, 6.946], [4.827, 1.88, 6.93], [4.481, 4.176, 11.464], [0.558, 7.636, 0.674], [0.893, 6.636, 8.754], [7.774, 3.898, 7.728], [5.233, 13.032, 8.708], [14.462, 11.904, 10.05], [6.023, 13.414, 10.911], [9.743, 4.891, 10.714], [13.028, 3.318, 10.441], [6.133, 9.376, 6.707], [0.813, 5.599, 12.316], [2.931, 11.375, 12.252], [11.519, 7.689, 2.784], [6.239, 5.492, 6.964], [3.061, 5.312, 1.801], [13.383, 6.829, 11.876], [2.596, 10.106, 5.698], [5.293, 9.834, 3.379], [8.687, 2.145, 13.98], [9.538, 4.938, 3.157], [6.78, 11.395, 11.918], [12.258, 4.675, 0.275], [2.715, 13.756, 3.516], [3.053, 10.447, 3.377], [1.359, 4.736, 10.119], [12.078, 2.6, 5.027], [9.89, 12.53, 13.558], [7.586, 7.933, 9.724], [12.36, 11.075, 5.06], [8.296, 11.033, 8.379], [10.264, 2.088, 8.073], [0.218, 11.629, 0.64], [1.42, 1.864, 11.586], [2.994, 4.272, 5.164], [2.554, 8.505, 14.322], [6.596, 9.148, 0.447], [4.416, 12.804, 0.234], [11.628, 7.516, 9.152], [0.715, 1.333, 5.251]]}}, "run_times": ["melt and quench on a learned NEP in LAMMPS, and an anneal on PET-MAD-S 1.6, 6 runs (97 to 103 atoms): 702 to 1,269 s each on 4 vCPUs (AMD EPYC, Intel Xeon).", "r²SCAN+rVV10 relaxation in VASP, 6 runs (97 to 103 atoms): 643 to 16,929 s each on 16 vCPUs (AMD EPYC, Intel Xeon).", "r²SCAN response to a field in VASP, with no result: 6,234 s on 16 vCPUs (AMD EPYC).", "r²SCAN+rVV10 elastic constants in VASP, 5 runs (97 to 103 atoms): 649 to 1,510 s each on 16 vCPUs (AMD EPYC, Intel Xeon).", "HSE06 levels in VASP, 4 runs (97 to 103 atoms): 227 to 313 s each on 16 vCPUs (AMD EPYC).", "r²SCAN optical spectrum in VASP, 4 runs (97 to 103 atoms): 638 to 1,102 s each on 16 vCPUs (AMD EPYC).", "r²SCAN response to a field in VASP, 3 runs (97 to 103 atoms): 1,921 to 3,626 s each on 16 vCPUs (AMD EPYC, Intel Xeon).", "r²SCAN+rVV10 force constants in VASP, 3 runs (97 to 103 atoms): 582 to 1,128 s each on 16 vCPUs (AMD EPYC, Intel Xeon)."]}